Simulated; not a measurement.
{"formula": "La6Ru2RhAu", "space_group": "R3", "property": "optical response and colour of a metal", "method": {"name": "r²SCAN", "program": "dft", "known_error": "In our tests on 21 metals, its reflectance near 633 nm missed the measured one by 4 percentage points in the median, but by 19 to 28 in copper, TiN and AuAl₂, and in an earlier test by 38 in VN."}, "notes": ["The spectrum is that of independent particles, without local fields or spin–orbit coupling. The free electrons' damping isn't calculated, but taken as 0.1 eV. The transitions between bands are smeared by 0.1 eV, and their lifetimes, which would smooth peaks and dips, are left out.", "A reflectance is a flat surface's at normal incidence, and the colour is that of its mirror reflection in daylight. They and ε are means over polarisations. The film is free-standing and has that mean ε, and the sunlight is AM1.5G. The sphere is far smaller than the wavelength, and a value for a range is a mean over photon energy. The dip is the lowest clear local minimum from 390 to 750 nm, and its place is only rough.", "r²SCAN misplaces the f levels of La, so the transitions from or to them are unreliable.", "The lowest plasmon is taken as the first energy at which ε₁ rises through zero with an ε₂ under 2, or under 5 if that zero is sharp. The strongest peak of energy loss can lie far higher. Over 8 eV ε₁ often grazes zero, so the plasmon can be many eV wide, and another zero could have counted. Its energy hasn't been tested against measurement."], "values": {"unscreened_plasma_energy_of_free_electrons_eV": 2.24, "least_unscreened_plasma_energy_over_polarisations_eV": 2.12, "polarisation_of_plasmon_and_onset": "along c", "lowest_plasmon_eV": 10.78, "interband_onset_eV": null, "reflectance_percent": {"450 nm": 51, "550 nm": 53, "633 nm": 52, "650 nm": 52}, "permittivity_at_633_nm": {"ε1": 1.3, "ε2": 20}, "dip_in_reflectance": {"wavelength_nm": 450, "reflectance_percent": 51}, "interband_ε2": {"0.5 eV": 56, "0.75 eV": 32, "1 eV": 34, "1.25 eV": 31, "1.5 eV": 27, "2 eV": 20, "3 eV": 15, "5 eV": 6.1}, "colour_CIELAB": {"L*": 78, "a*": -2, "b*": 1, "C*": 3}, "sunlight_absorbed_by_an_opaque_piece_percent": 44, "daylight_through_a_10_nm_film_percent": 23, "width_of_hyperbolic_range_eV": 0.0, "absorption_of_a_small_sphere_in_water_um2_per_um3": {"400 to 700 nm": 15, "700 to 1350 nm": 5.0}, "mean_interband_ε2_from_800_to_2500_nm": 34}, "structure": {"cell": {"a": 7.255, "c": 19.883}, "sites": [["La", "9b", 0.0041, 0.6446, 0], ["La", "9b", 0.0171, 0.3433, 0.505], ["Ru", "3a", 0, 0, 0.2491], ["Ru", "3a", 0, 0, 0.7532], ["Rh", "3a", 0, 0, 0.587], ["Au", "3a", 0, 0, 0.0848]], "relaxed_in": "r²SCAN", "starting_structure": "a calculated one from the Alexandria database"}, "ground_state": {"method": "r²SCAN", "program": "dft", "energy_above_hull_meV_per_atom": 81, "magnetic_order": "none"}, "notes_on_the_results": {"notes": ["The free electrons' plasma energy is 2.24 eV (2.1 across c and 2.5 along c). The plasmon is given for light polarised along c, where the crystal conducts best. That polarisation's ε₁ first rises through zero at 0.60 eV, but with an ε₂ of 37 that is too damped to count as a plasmon. The lowest zero that is sharp, or has little loss, is the plasmon at 10.78 eV.", "For light polarised along c, the ε₂ of the transitions between bands is already over 1 at 0.3 eV, the lowest energy that is looked at, so no onset is given. A clear window, in which it stays under 1 just above the plasmon, is looked for only where the plasmon lies under 5 eV.", "At 633 nm, by axis, ε is 2.5 + 17i across c and −1.2 + 25i along c. Depending on the polarisation, it reflects 49% across c and 58% along c, a contrast of 9 points.", "The absorption of a small sphere of it in water has no strong, clear peak between 0.5 and 5 eV, but rises to 87 μm² per μm³ by 5 eV. The sphere's plasmon needs ε₁ near −3.5 and a small ε₂.", "From 1.73 eV to 2.50 eV, ε₁ is negative for one polarisation and positive for another, and that is the widest of several such stretches. But to count as hyperbolic it has to be larger in size than ε₂ in both, and no such range is 0.05 eV wide. Within that stretch it comes nearest at 2.23 eV, where ε is 3.3 + 19i across c and −4.0 + 23i along c."]}, "run_times": {"this_property": ["r²SCAN single point with independent-particle optics (10 atoms, 6×6×6 k-mesh, 237 bands, k·p interpolation between the k-points): 5.9 min on 4 vCPUs (AMD EPYC)."]}}